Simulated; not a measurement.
{"film": "amorphous In–Ga–Zn oxide (In:Ga:Zn = 2:1:3)", "defect": "an oxygen vacancy", "method": "Plane-wave PAW DFT in VASP 6.6.1, with the potentials In_d, Ga_d_GW, Zn, O and H, at 450 eV, in a periodic amorphous cell of about 72 metal atoms, made self-consistent at the one k-point (¼, ¼, ¼). Each run begins with a rough one in PBEsol, which in a charged cell gives a BRMIX warning, as it starts from neutral atoms. Every run is a single point at a structure that r²SCAN relaxed in our DFT code, in a cell that a learned potential had quenched. A defect's structure is a minimum from a search about one site. It needn't be the lowest there, nor its charge the stable one. The cell has one defect for about 100 O, and a uniform background cancels any charge. Its O are matched to the perfect film's by the least movement, which also names any vacant site, and a distance from the defect is from the nearest of that site and its H. r²SCAN and LAK are meta-GGAs, and HSE06 is a screened hybrid. A quadrupole coupling, as NMR sees it, is C_Q = eQV_zz/h, where V_zz is the largest principal value in size of the electric field gradient at the nucleus, with the atoms at rest and no spin. η is that tensor's asymmetry, from 0 to 1, and near 1 the sign of C_Q means little. Q is 2.85783 for ²H, −25.58 for ¹⁷O, 772 for ¹¹⁵In, 107 for ⁷¹Ga and 122 for ⁶⁷Zn, in mb (Pyykkö, Mol. Phys. 116, 1328, 2018), the last good to 8%. The cores are frozen, so their polarisation is left out. The atoms described are any H, any hydroxyl's O, the nearest metal to any H on metal and, where electrons are trapped, the nearby metal or pair of metals whose spheres gain most s electrons in r²SCAN. Beside an H, those must also match the metals that hold the electrons in our DFT code. If that leaves no O or no metal, the most changed one is added, which is that within 4 Å whose 1s level the defect moves most, up or down. In, Ga and Zn count as bonded to O within 2.65, 2.35 and 2.5 Å, and to H within 2.45, 2.2 and 2.25, and H to O within 1.3.", "film's_making": "The film is modelled by 7 cubic, periodic and stoichiometric cells of 162 atoms, with no surface and no hydrogen of their own. A learned potential cooled each from a melt, at 10 K/ps from 1,900 to 700 K, at no pressure. 3 more of this film's cells were dropped for beginning to crystallise. r²SCAN relaxed the cells to zero pressure, though a cube keeps a shear stress of about 1 GPa, and aged them: it put a vacancy (neutral, and +2) or a proton at each O, or a hydride beside each metal atom, relaxed, undid that and relaxed again, and kept any form that was over 0.04 eV lower with no O–O or metal–metal bond. A wider search can still find lower ones. A sputtered or ALD film isn't made so, and its structure may differ.", "known_errors": "Against PySCF's r²SCAN with all electrons in 11 small molecules, the gradients at In, Ga and Zn were on average 10 to 12% too small with the usual potentials, and 2 to 4% with semicore ones, which free the next s and p shells. With either they were about 4% too small at O, and 3% too large at H. In four cells of amorphous InGaZnO₄, semicore potentials raised In's by 10%, Ga's by 9% and Zn's by 4%. No value here is corrected for that. In five defects' cells with the usual potentials, a cutoff of 600 eV or four k-points moved an element's in r²SCAN by under 1% on average. No larger cell was tried, and no second code has repeated a film.", "lab_check": "Against seven measured couplings of Zn, Ga and O in crystalline oxides and hydroxides, r²SCAN's median miss was 20%, which misses our bar of 15%, LAK's 20% and HSE06's 18%. r²SCAN's were 20 to 26% too small at three Ga, 43% at the one Zn, and up to 17% too large at three O. With semicore potentials, which we tried afterwards, its median miss was 18%. We found none at In or H, or in a film.", "series": "Quadrupole couplings: oxygen vacancies in amorphous In–Ga–Zn oxide (In:Ga:Zn = 2:1:3)", "cell": {"name": "cell 3, site 151", "atoms_with_no_defect": "In24 Ga12 Zn36 O90", "side_Å": 12.69, "film's_density_g/cm³": 6.06}, "charge": "+2", "metals_about_the_vacant_site_in_the_perfect_film": "In2Zn", "atoms_within_4_Å_of_the_defect_or_described_below,_by_their_numbers_in_this_cell,_xyz_in_Å": "the vacant site: 0.00 0.00 0.00; Zn 56: -1.64 -0.10 1.30; O 152: -1.01 -1.98 0.68; O 130: -1.78 1.62 0.20; In 21: -0.51 -1.95 -1.37; In 6: 2.25 1.01 1.25; O 155: 1.61 -0.99 2.03; O 77: -2.03 -0.77 -2.06; O 87: 0.90 2.78 1.06; O 120: 1.49 -2.30 -1.49; Zn 54: 0.65 -2.61 1.58; Zn 65: -0.56 3.08 -0.14; In 12: -2.13 1.32 -2.00; O 158: -0.28 2.59 -2.06; O 146: 2.68 1.91 -0.71; O 83: -1.24 0.21 3.17; Zn 67: 1.57 2.08 -2.32; O 127: -3.60 -0.16 1.02; Zn 68: 2.26 -1.12 -2.86; O 76: 1.52 0.54 -3.48; O 135: 1.63 1.41 3.27", "about_this_form": ["The film doesn't go back once this defect is undone, so its changes include a lasting rearrangement."], "nuclei": [{"nucleus": "¹⁷O of atom 152", "is": "the most changed O within 4 Å", "neighbours_(and_how_many_O_each_metal_has)": "Zn at 2.00 Å (4 O), Zn at 2.02 Å (4 O), Zn at 2.07 Å (4 O), In at 2.12 Å (4 O)", "from_the_defect_Å": 2.32, "in_the_perfect_film": "Zn at 1.86 Å (4 O), Zn at 1.90 Å (4 O), In at 2.09 Å (5 O)", "moved_from_there_Å": 0.85, "in_the_perfect_film_in_r²SCAN": {"C_Q_MHz": 3.76, "η": 0.56}, "C_Q_MHz": {"r²SCAN": 1.17, "LAK": 1.22, "HSE06": 1.15}, "η": {"r²SCAN": 0.47, "LAK": 0.32, "HSE06": 0.68}}, {"nucleus": "¹¹⁵In of atom 21", "is": "the most changed metal within 4 Å", "neighbours": "O at 2.03, 2.05, 2.07 and 2.12 Å; nearest metal In at 3.11 Å", "from_the_defect_Å": 2.44, "in_the_perfect_film": "O at 2.09, 2.12, 2.12, 2.16 and 2.22 Å; nearest metal Zn at 3.14 Å", "moved_from_there_Å": 0.36, "in_the_perfect_film_in_r²SCAN": {"C_Q_MHz": 69, "η": 0.24}, "C_Q_MHz": {"r²SCAN": -285, "LAK": -281, "HSE06": -306}, "η": {"r²SCAN": 0.4, "LAK": 0.39, "HSE06": 0.39}}], "other_atoms_within_4_Å": {"columns": "the atom (and its neighbours), its distance from the defect in Å, C_Q in MHz in the perfect film in r²SCAN, the same here in r²SCAN, LAK and HSE06, and η here in r²SCAN", "rows": ["Zn 56 (4 O) 2.10 21.0 -14.2 -14.5 -14.5 0.86", "O 130 (In2Zn2) 2.41 -1.73 1.79 1.78 1.78 0.60", "In 6 (6 O) 2.76 -141 332 327 351 0.30", "O 155 (In2Zn2) 2.77 1.69 -2.13 -1.98 -2.28 0.04", "O 77 (In3) 3.00 2.31 4.34 4.07 4.58 0.30", "O 87 (In3Zn) 3.11 1.54 2.10 1.95 2.15 0.26", "O 120 (In2Zn) 3.12 4.80 5.25 4.83 5.52 0.40", "Zn 54 (4 O) 3.12 22.5 16.3 16.7 16.6 0.84", "Zn 65 (4 O) 3.13 14.4 18.3 18.6 18.5 0.19", "In 12 (6 O) 3.20 190 150 148 156 0.69", "O 158 (In2Zn2) 3.32 1.87 2.18 2.01 2.33 0.32", "O 146 (In2Zn2) 3.37 -2.24 -2.85 -2.63 -3.03 0.75", "O 83 (InZn3) 3.41 -1.83 3.60 3.37 3.79 0.31", "Zn 67 (4 O) 3.49 18.2 13.2 13.5 13.6 0.19", "O 127 (InGaZn2, was GaZn3) 3.75 1.39 -1.06 -1.09 -1.02 0.74", "Zn 68 (4 O) 3.82 -20.9 -15.5 -15.8 -16.1 0.68", "O 76 (InZn2) 3.84 3.55 4.17 3.83 4.40 0.73", "O 135 (In4) 3.92 0.94 -1.49 -1.41 -1.57 0.26"]}, "run_times": ["r²SCAN ground state, with core levels and field gradients, in VASP, 2 runs (161 to 162 atoms): 586 to 637 s each on 16 vCPUs (AMD EPYC, Intel Xeon).", "LAK ground state, with core levels and field gradients, in VASP (161 atoms): 573 s on 16 vCPUs (AMD EPYC).", "HSE06 ground state, with core levels and field gradients, in VASP (161 atoms): 3,524 s on 16 vCPUs (AMD EPYC)."]}